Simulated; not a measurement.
{"formula": "MnSbSe2Br", "space_group": "Pnma", "property": "lattice thermal conductivity", "of": {"temperature_K": 300}, "method": {"name": "the phonons' Boltzmann equation with three-phonon, four-phonon and isotope scattering but none by spins, and wave-like tunnelling between branches, on forces from r²SCAN+rVV10", "program": "The DFT code, phono3py 4.13 and FourPhonon 1.3, with our own scripts for the force constants", "known_error": "In our test of r²SCAN near 300 K on 7 crystals with such strongly damped phonons, it was typically a factor of 1.4 from the measured value, and mostly too low. None of those was a metal or a magnet, or held hydrogen."}, "notes": ["The conductivity is a mean over directions, for the perfect lattice as it is at 0 K, whether or not that survives to this temperature.", "The force constants were fitted to the forces in 36 randomly displaced supercells, with Born charges found by perturbation theory with PBEsol+U, on the crystal as relaxed in that, with a U of 3.9 eV on Mn.", "The strongest bonds set the cubic forces' share, which says little of a loosely held atom.", "The carriers' medians are weighted by the heat that each mode carries, and that of the free path needn't be the product of the other two. These medians follow whichever modes still carry the heat, so more scattering can raise them.", "The carriers' speed along a direction is only its part that way, and the figures that name no direction are of the mean.", "Branches are counted from the lowest at each wavevector.", "The phonons' mesh has 325 wavevectors, and a listed mode's share of the heat is that of all its equivalent wavevectors together. The modes nearest Γ also stand for the longer waves that the mesh misses, so their shares, and those of the lowest frequencies, depend on the mesh.", "Tunnelling between branches is in the conductivity, and is left out of the shares of the heat and of the medians.", "An element's sites are numbered in the order in which the structure lists them.", "The heat capacity and the diffusivity too are the vibrations' alone.", "Wavevectors q are in the reciprocal axes of the conventional cell.", "The values leave out spin–orbit coupling.", "The remaining notes are on the crystal's structure and ground state.", "Without a U, the gap in r²SCAN+rVV10 of a compound with moments on an open d shell can be several times too narrow.", "r²SCAN+rVV10 can choose the wrong magnetic order, or give one to a crystal that really has none."], "caution": "Some of these results are doubtful; see the notes after them.", "structure": {"cell": {"a": 9.896, "b": 3.964, "c": 12.817}, "sites": [["Mn", "4c", 0.0032, 0.25, 0.2359], ["Sb", "4c", 0.3124, 0.25, 0.9621], ["Se", "4c", 0.0558, 0.25, 0.6168], ["Se", "4c", 0.2463, 0.25, 0.3219], ["Br", "4c", 0.4338, 0.25, 0.6108]], "relaxed_in": "r²SCAN+rVV10", "starting_structure": "a measured one from the Crystallography Open Database"}, "values": {"conductivity_W_per_m_K": 1.1, "conductivity_by_axis_W_per_m_K": {"a": 0.89, "b": 1.6, "c": 0.76}, "isotopically_pure_conductivity_W_per_m_K": 1.1, "conductivity_in_100_nm_grains_W_per_m_K": 0.88, "conductivity_by_axis_within_one_100_nm_grain_W_per_m_K": {"a": 0.72, "b": 1.3, "c": 0.59}, "frequency_below_which_heat_is_carried_in_100_nm_grains_cm-1": {"50%": 37, "90%": 115}, "percent_of_heat_by_the_lowest_three_branches_in_100_nm_grains": 52, "lattice_thermal_diffusivity_mm2_per_s": 0.68, "isochoric_heat_capacity_MJ_per_m3_K": 1.59, "heat_carriers": {"median_free_path_nm": 15, "median_speed_km_per_s": 1.7, "median_lifetime_ps": 9.5, "percent_of_heat_capacity_that_carries_half_the_heat": 0.83}, "heat_carriers_along_the_best_direction": {"median_speed_km_per_s": 1.3, "median_lifetime_ps": 6.7, "percent_of_heat_capacity_that_carries_half_the_heat": 0.91}, "heat_carriers_along_the_worst_direction": {"median_speed_km_per_s": 1.3, "median_lifetime_ps": 15, "percent_of_heat_capacity_that_carries_half_the_heat": 0.22}, "frequency_below_which_heat_is_carried_cm-1": {"50%": 31, "90%": 92}, "percent_of_heat_by_frequency_cm-1": {"0 to 20": 25, "20 to 40": 40, "40 to 60": 15, "60 to 80": 9, "80 to 100": 2, "100 to 120": 2, "120 to 140": 1, "140 to 160": 2, "over 160": 4}, "percent_of_heat_by_branch": {"1": 27, "2": 16, "3": 19, "4": 5, "5": 5, "6": 2, "7 to 60": 26}, "modes_that_carry_the_most_heat": [{"branch": 3, "at": "q = (0, 0, 1/5)", "equivalent_wavevectors": 2, "frequency_cm-1": 16, "speed_km_per_s": 3.0, "lifetime_ps": 49, "percent_of_heat": 3.7}, {"branch": 1, "at": "q = (0, 1/13, 0)", "equivalent_wavevectors": 2, "frequency_cm-1": 13, "speed_km_per_s": 2.0, "lifetime_ps": 61, "percent_of_heat": 2.9}, {"branch": 3, "at": "q = (0, 1/13, 0)", "equivalent_wavevectors": 2, "frequency_cm-1": 25, "speed_km_per_s": 3.6, "lifetime_ps": 18, "percent_of_heat": 2.9}, {"branch": 3, "at": "q = (1/5, 1/13, 0)", "equivalent_wavevectors": 4, "frequency_cm-1": 32, "speed_km_per_s": 3.2, "lifetime_ps": 14, "percent_of_heat": 2.7}, {"branch": 1, "at": "q = (1/5, 0, 0)", "equivalent_wavevectors": 2, "frequency_cm-1": 12, "speed_km_per_s": 1.8, "lifetime_ps": 66, "percent_of_heat": 2.7}, {"branch": 1, "at": "q = (1/5, 1/13, 1/5)", "equivalent_wavevectors": 8, "frequency_cm-1": 20, "speed_km_per_s": 1.8, "lifetime_ps": 24, "percent_of_heat": 2.6}, {"branch": 2, "at": "q = (0, 1/13, 1/5)", "equivalent_wavevectors": 4, "frequency_cm-1": 16, "speed_km_per_s": 1.9, "lifetime_ps": 33, "percent_of_heat": 2.4}, {"branch": 2, "at": "q = (1/5, 0, 0)", "equivalent_wavevectors": 2, "frequency_cm-1": 14, "speed_km_per_s": 1.9, "lifetime_ps": 55, "percent_of_heat": 2.3}], "heat_capacity_weighted_anharmonic_linewidth_percent_of_frequency": 4.6, "cubic_forces_at_classical_thermal_displacements_percent_of_harmonic": 20, "four_phonon_percent_of_heat_carrying_phonons_scattering": 8, "tunnelling_percent_of_conductivity": 20}, "ground_state": {"method": "r²SCAN+rVV10", "program": "dft", "energy_above_hull_meV_per_atom": 0, "magnetic_order": "antiferromagnetic"}, "notes_on_the_results": {"notes": ["The forces are those of the antiferromagnetic state that was calculated, at 0 K. Its spins then have less symmetry than the crystal, so the fit averages the force constants over their domains, and misses the harmonic forces by 0.5%. Heat that the spins carry is left out, and so is their scattering of phonons. That scattering would lower the lattice's part, above all where the spins are disordered. In our test at 300 K, MnF₂, MnO and MnTe, and NiO and Fe₂O₃ with a U, came out at 0.7 to 1.4 times their measured conductivities, but Cr₂O₃ at 3.4 times.", "The conductivity would be 7% higher without four-phonon scattering, and unchanged in the relaxation-time approximation.", "Our own correction for the longest sound waves, which phono3py's mesh samples poorly, gives 12% of the conductivity.", "The grains' walls are taken to scatter every phonon. The conductivity in grains includes 0.22 W/(m K) of tunnelling, which was calculated again with the walls' scattering added to the modes' widths. The values by axis within one grain include tunnelling.", "Tunnelling isn't calculated again for the mean values without four-phonon scattering and with one isotope of each element, but is held at 0.22 W/(m K).", "By the fitted force constants, the lowest optical mode at Γ is 38 cm⁻¹, moving the atoms mostly along b, with 61% of its kinetic energy on Sb and 28% on Se (16% on Se2 and 12% on Se1); and the lowest mode of the waves that double the cell, at q = (0, 0, 1/2), is 24 cm⁻¹, moving the atoms mostly along a, with 38% of its kinetic energy on Se (21% on Se2 and 16% on Se1), 27% on Sb, 22% on Br and 14% on Mn. Under 40 cm⁻¹ the fit can be off by tens of cm⁻¹, and can hide a weak instability. A mode can be low because its atoms are heavy, so these shares needn't show which atom is held most loosely.", "At 300 K its phonons are strongly damped. Heat then also shifts their frequencies, which is left out, and can change the value by a third or more.", "A separate calculation of its harmonic spectrum, by frozen waves, found no imaginary mode at its own wavevectors."]}, "run_times": {"this_property": ["Drawing of randomly displaced supercells: 2 s on 4 vCPUs (AMD EPYC).", "r²SCAN+rVV10 single point, 40 runs (spin-polarised): from 54 s (160 atoms, 1 k-point) to 7.0 min (200 atoms, 2×2×2 k-mesh) on 16 vCPUs, summing to 75 min.", "PBEsol+U single point (40 atoms, 12 k-points, spin-polarised): 12 s on 16 vCPUs (Intel Xeon).", "PBEsol+U relaxation, 2 runs (40 atoms, spin-polarised): 35 s (54 k-points, 2 steps) and 53 s (12 k-points, 9 steps) on 16 vCPUs (AMD EPYC).", "PBEsol+U single point with band energies, 3 runs (40 atoms, 54 k-points, spin-polarised): from 37 s (bands at 9 k-points) to 87 s (bands at 48 k-points) on 16 vCPUs (AMD EPYC), summing to 3.2 min.", "PBEsol+U DFPT permittivity and Born charges with their ground state (40 atoms, 24 k-points, further k-points of its own for the field's response, spin-polarised): 9.0 min on 16 vCPUs (AMD EPYC).", "phono3py and FourPhonon, phonon Boltzmann transport with three-phonon scattering and randomly sampled four-phonon processes, after a fit of force constants to given forces (20 atoms, 325 three-phonon q-points): 3.8 min on 16 vCPUs (AMD EPYC).", "Together these used 25 vCPU-hours."]}}